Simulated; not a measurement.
{"series": "Rh(CH2CHCH)* → Rh* + CH2CHCH*, on the clean faces of conductors", "what_changes": "the face", "about": "These values are gathered from the members' own records, and the series may have further members that aren't given here. A pair of members is compared in the methods that have both. The methods disagree on it if two put it in opposite orders, each by more than any stated margin, and it's otherwise too close to tell if one is within that margin. Signs are counted likewise. A percentage is null where the mean size is within the margin. Agreement between methods doesn't show that they're right.", "quantities": [{"quantity": "the reaction's energy, in eV", "methods_and_checks": ["Plane-wave PAW DFT. rev-vdW-DF2 made the structures and vibrations, from starts that learned potentials proposed, and r²SCAN+rVV10, optB88-vdW and RPBE are single points on those structures. optB88-vdW is close kin to rev-vdW-DF2, so their agreement shows little, and RPBE has no dispersion, so it binds large fragments too weakly. A star marks what is adsorbed. Each fragment is alone in its cell on a clean face, where a film that grows is crowded and rough. Energies are electronic, with no zero-point energy unless they say so. Against 9 binding energies of H, O and small molecules on Ru, Rh and Ir, derived from measurements, the mean absolute error was 0.33 eV (29% of the mean size) in rev-vdW-DF2, 0.49 (43%) in r²SCAN+rVV10, 0.33 (29%) in optB88-vdW and 0.29 (25%) in RPBE. In rev-vdW-DF2, all of them were too strong. RPBE's error is mostly that of NH₃ and two alkanes, which it binds too weakly or not at all. In rev-vdW-DF2, 7 differences between them of over 0.2 eV (0.61 on average) were 25% off, and 100% had the right sign. So rev-vdW-DF2 missed our pass mark (0.2 eV and 25%, with differences under 50% off and 85% right in sign). Trends between faces are barely tested. No measured case had a halogen, a precursor or a large ligand, or was on Mo or a compound. In all 26 whole reactions that were checked against tabulated enthalpies (of metal halides, carbonyls and RuO₄), all four methods put the way from the gaseous precursor to the film too far uphill, by a mean 1.6 to 1.9 eV a molecule (47% to 57% of the mean size). Their spread doesn't show this error, and how it's shared among the steps is unknown."], "members": [{"member": "MnP-type RhSi(011)", "rev-vdW-DF2": 0.28, "r²SCAN+rVV10": 0.3, "optB88-vdW": 0.21, "RPBE": 0.17}, {"member": "Rh(100)", "rev-vdW-DF2": -0.1, "r²SCAN+rVV10": -0.15, "optB88-vdW": -0.07, "RPBE": 0.06}, {"member": "Rh(111)", "rev-vdW-DF2": 0.42, "r²SCAN+rVV10": 0.47, "optB88-vdW": 0.44, "RPBE": 0.43}, {"member": "Rh(211)", "rev-vdW-DF2": 0.17, "r²SCAN+rVV10": 0.14, "optB88-vdW": 0.18, "RPBE": 0.3}, {"member": "RhAl(110)", "rev-vdW-DF2": 0.7, "r²SCAN+rVV10": 0.66, "optB88-vdW": 0.64, "RPBE": 0.62}], "agreement": {"margin": 0.05, "all methods but RPBE": {"on_each_member's_sign": {"agree": 5, "disagree": 0}, "on_each_pair's_order": {"agree": 9, "disagree": 0, "too_close_to_tell": 1}}, "all methods": {"on_each_member's_sign": {"agree": 4, "disagree": 1}, "on_each_pair's_order": {"agree": 9, "disagree": 1}}, "r²SCAN+rVV10 against rev-vdW-DF2": {"on_each_member's_sign": {"agree": 5, "disagree": 0}, "on_each_pair's_order": {"agree": 10, "disagree": 0}, "mean_difference": -0.01, "mean_absolute_difference_as_percent_of_the_mean_size": 11.4, "mean_absolute_difference_in_changes_between_members_as_percent_of_their_mean_size": 14.1}, "optB88-vdW against rev-vdW-DF2": {"on_each_member's_sign": {"agree": 5, "disagree": 0}, "on_each_pair's_order": {"agree": 9, "disagree": 0, "too_close_to_tell": 1}, "mean_difference": -0.014, "mean_absolute_difference_as_percent_of_the_mean_size": 11.4, "mean_absolute_difference_in_changes_between_members_as_percent_of_their_mean_size": 15.1}, "RPBE against rev-vdW-DF2": {"on_each_member's_sign": {"agree": 4, "disagree": 1}, "on_each_pair's_order": {"agree": 9, "disagree": 1}, "mean_difference": 0.022, "mean_absolute_difference_as_percent_of_the_mean_size": 29.3, "mean_absolute_difference_in_changes_between_members_as_percent_of_their_mean_size": 40.5}}}, {"quantity": "the barrier, as the rise from the reactants to the highest of them, the top and the products, in eV", "methods_and_checks": ["Plane-wave PAW DFT. rev-vdW-DF2 made the structures and vibrations, from starts that learned potentials proposed, and r²SCAN+rVV10, optB88-vdW and RPBE are single points on those structures. optB88-vdW is close kin to rev-vdW-DF2, so their agreement shows little, and RPBE has no dispersion, so it binds large fragments too weakly. A star marks what is adsorbed. Each fragment is alone in its cell on a clean face, where a film that grows is crowded and rough. Energies are electronic, with no zero-point energy unless they say so. Against 15 barriers of small molecules on Ru, Rh, Ir and NiAl, derived from measurements (three are those of functionals that match molecular beams, one of them RPBE), the mean absolute error was 0.41 eV (46% of the mean size) in rev-vdW-DF2, 0.50 (55%) in r²SCAN+rVV10, 0.35 (39%) in optB88-vdW and 0.16 (18%) in RPBE. On average rev-vdW-DF2 put the 7 from the gas 0.56 eV (77%) too low, the 5 splittings on the surface 0.29 eV (31%) too low and the 3 recombinations 0.28 eV (22%) too high. In rev-vdW-DF2, 29 differences between them of over 0.2 eV (0.87 on average) were 58% off, and 86% had the right sign. So rev-vdW-DF2 missed our pass mark (0.2 eV and 25%, with differences under 50% off and 85% right in sign). RPBE met it. Trends between faces are barely tested. No measured case had a halogen, a precursor or a large ligand, or was on Mo or a silicide. In all 26 whole reactions that were checked against tabulated enthalpies (of metal halides, carbonyls and RuO₄), all four methods put the way from the gaseous precursor to the film too far uphill, by a mean 1.6 to 1.9 eV a molecule (47% to 57% of the mean size). Their spread doesn't show this error, and how it's shared among the steps is unknown."], "members": [{"member": "MnP-type RhSi(011)", "rev-vdW-DF2": 0.44, "r²SCAN+rVV10": 0.46, "optB88-vdW": 0.31, "RPBE": 0.31}, {"member": "Rh(100)", "rev-vdW-DF2": 0.26, "r²SCAN+rVV10": 0.27, "optB88-vdW": 0.25, "RPBE": 0.4}, {"member": "Rh(111)", "rev-vdW-DF2": 0.57, "r²SCAN+rVV10": 0.61, "optB88-vdW": 0.58, "RPBE": 0.63}, {"member": "Rh(211)", "note": "On a rigid slab the saddle has no imaginary mode, so its lowest one is left out of the rates.", "rev-vdW-DF2": 0.4, "r²SCAN+rVV10": 0.41, "optB88-vdW": 0.43, "RPBE": 0.45}, {"member": "RhAl(110)", "rev-vdW-DF2": 0.94, "r²SCAN+rVV10": 0.96, "optB88-vdW": 0.87, "RPBE": 0.9}], "agreement": {"margin": 0.05, "all methods but RPBE": {"on_each_member's_sign": {"agree": 5, "disagree": 0}, "on_each_pair's_order": {"agree": 9, "disagree": 0, "too_close_to_tell": 1}}, "all methods": {"on_each_member's_sign": {"agree": 5, "disagree": 0}, "on_each_pair's_order": {"agree": 7, "disagree": 1, "too_close_to_tell": 2}}, "r²SCAN+rVV10 against rev-vdW-DF2": {"on_each_member's_sign": {"agree": 5, "disagree": 0}, "on_each_pair's_order": {"agree": 9, "disagree": 0, "too_close_to_tell": 1}, "mean_difference": 0.02, "mean_absolute_difference_as_percent_of_the_mean_size": 3.8, "mean_absolute_difference_in_changes_between_members_as_percent_of_their_mean_size": 4.6}, "optB88-vdW against rev-vdW-DF2": {"on_each_member's_sign": {"agree": 5, "disagree": 0}, "on_each_pair's_order": {"agree": 9, "disagree": 0, "too_close_to_tell": 1}, "mean_difference": -0.034, "mean_absolute_difference_as_percent_of_the_mean_size": 9.6, "mean_absolute_difference_in_changes_between_members_as_percent_of_their_mean_size": 26.1}, "RPBE against rev-vdW-DF2": {"on_each_member's_sign": {"agree": 5, "disagree": 0}, "on_each_pair's_order": {"agree": 7, "disagree": 1, "too_close_to_tell": 2}, "mean_difference": 0.016, "mean_absolute_difference_as_percent_of_the_mean_size": 16.1, "mean_absolute_difference_in_changes_between_members_as_percent_of_their_mean_size": 41.8}}}]}